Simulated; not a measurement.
{"formula": "NaSrAlF6", "space_group": "Pna2_1", "property": "effective masses", "method": {"name": "r²SCAN without spin–orbit coupling or phonons, as the bare bands' conductivity masses, averaged over each edge's carriers at 300 K", "program": "The DFT code and BoltzTraP2 26.3.1", "known_error": "We have no test on bands as narrow as its holes', whose masses depend strongly on the functional, and whose real carriers often hop as small polarons, while in our tests the electrons' masses of 12 semiconductors were 8% off HSE06's."}, "notes": ["A carrier's mass is the harmonic mean over directions.", "The distance to the next band is the least at one k-point, among the states within 0.1 eV of the edge.", "A density-of-states mass gives the effective density of states at 300 K, and can lie under the conductivity mass where a band isn't parabolic.", "Values are capped at 50 mₑ. A heavier mass is only rough, and the interpolation's noise can make it far too light.", "The remaining notes are on the crystal's structure and ground state.", "The gap of a halide in r²SCAN is typically 25 to 35% too narrow, by our tests."], "values": {"electron_mass_mₑ": 0.56, "electron_masses_by_direction_mₑ": {"along a": 0.53, "along b": 0.56, "along c": 0.58}, "electron_density_of_states_mass_mₑ": 0.55, "effective_density_of_conduction_states_at_300_K_per_cm3": 1e+19, "conduction_bottom_at": "Γ", "distance_to_the_next_conduction_band_eV": 0.31, "hole_mass_mₑ": 21, "hole_masses_by_direction_mₑ": {"along b": 9.7, "along c": 34, "along a": "over 50"}, "hole_density_of_states_mass_mₑ": 14, "effective_density_of_valence_states_at_300_K_per_cm3": 1.3e+21, "valence_top_at": "Γ", "distance_to_the_next_valence_band_eV": 0.0}, "structure": {"cell": {"a": 18.163, "b": 5.28, "c": 9.414}, "sites": [["Na", "4a", 0.0672, 0.2334, 0], ["Na", "4a", 0.1864, 0.742, 0.096], ["Sr", "4a", 0.1135, 0.7422, 0.7303], ["Sr", "4a", 0.1352, 0.2408, 0.3669], ["Al", "4a", 0.0057, 0.7326, 0.1246], ["Al", "4a", 0.246, 0.2467, 0.9704], ["F", "4a", 0.0353, 0.0106, 0.5244], ["F", "4a", 0.037, 0.4542, 0.2185], ["F", "4a", 0.0602, 0.4773, 0.539], ["F", "4a", 0.0585, 0.1999, 0.7639], ["F", "4a", 0.0693, 0.6662, 0.9788], ["F", "4a", 0.0749, 0.9401, 0.1937], ["F", "4a", 0.1793, 0.0312, 0.9006], ["F", "4a", 0.1824, 0.3026, 0.1171], ["F", "4a", 0.189, 0.6898, 0.3311], ["F", "4a", 0.1901, 0.9651, 0.5562], ["F", "4a", 0.2107, 0.5191, 0.8774], ["F", "4a", 0.211, 0.4922, 0.5682]], "relaxed_in": "r²SCAN", "starting_structure": "a measured one from the Crystallography Open Database"}, "ground_state": {"method": "r²SCAN", "program": "dft", "energy_above_hull_meV_per_atom": 0, "magnetic_order": "none"}, "notes_on_the_results": {"notes": ["Holes, whose edge lies at Γ: 9.71 mₑ along b, 34.4 along c and 79 along a, with a harmonic mean of 20.7. Their density-of-states mass, with all bands and valleys, is 13.7 mₑ. At the edge's own wavevector, the next band lies 0.02 eV lower. Among the states within 0.1 eV of the edge, that vertical distance falls to zero."]}, "run_times": {"this_property": ["r²SCAN single point with band energies, 8 runs (72 atoms, 12 k-points): from 29 s (bands at 22 k-points) to 3.5 min (bands at 160 k-points) on 16 vCPUs (AMD EPYC), summing to 18 min.", "BoltzTraP2, band interpolation and Boltzmann transport (72 atoms, 37 bands, 279 irreducible k-points): 11 s on 4 vCPUs (AMD EPYC).", "Together these used 4.9 vCPU-hours."]}}